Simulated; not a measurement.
{"formula": "MnRh4In3", "space_group": "P4/mmm", "property": "plasma frequency and Fermi velocity", "method": {"name": "r²SCAN", "program": "The DFT code and BoltzTraP2 26.3.1", "known_error": "In our tests on 28 metals, its plasma frequencies missed the measured ones by 13% in the median and were mostly too high, most of all in the magnets Fe and FeSn, at 1.7 and 2.6 times the measured."}, "notes": ["BoltzTraP2 interpolated the bands from 396 irreducible k-points. The sums over the Fermi surface are at 300 K, without spin–orbit coupling. The plasma frequency is Drude's, unscreened. All electrons are taken to have one mean free path λ, which isn't calculated. Correlations that make electrons heavier are left out.", "These are the figures of the magnetic order that is given, and can change much with that order.", "The remaining notes are on the crystal's structure and ground state.", "r²SCAN can give a metal moments that are too large, or that the real one lacks, and can choose the wrong order."], "values": {"plasma_frequency_eV": 4.09, "rms_fermi_velocity_1e5_m_per_s": 7.38, "resistivity_times_mean_free_path_1e-16_ohm_m2": 23.9, "lowest_plasma_frequency_eV": 4.0, "highest_plasma_frequency_eV": 4.14, "resistivity_times_mean_free_path_along_best_axis_1e-16_ohm_m2": 23.4, "resistivity_times_mean_free_path_along_worst_axis_1e-16_ohm_m2": 24.8, "spin_polarisation_of_current_percent": 26}, "structure": {"cell": {"a": 4.474, "c": 6.338}, "sites": [["Mn", "1a", 0, 0, 0], ["Rh", "4i", 0, 0.5, 0.2471], ["In", "1b", 0, 0, 0.5], ["In", "1c", 0.5, 0.5, 0], ["In", "1d", 0.5, 0.5, 0.5]], "relaxed_in": "r²SCAN", "starting_structure": "a calculated one from the Alexandria database"}, "ground_state": {"method": "r²SCAN", "program": "dft", "energy_above_hull_meV_per_atom": 0, "magnetic_order": "ferromagnetic"}, "notes_on_the_results": {"notes": ["The plasma frequency is 4.14 eV in the ab plane and 4.00 along c, with a root mean square of 4.09.", "The resistivity times λ is 23.4 × 10⁻¹⁶ Ω m² in the ab plane and 24.8 along c, with a harmonic mean of 23.9.", "The mean plasma frequency is 3.24 eV for the majority spin and 2.49 eV for the minority spin, which add in squares. In these sums the two spins have 0.09 and 0.09 states per eV and atom, with root-mean-square velocities of 8.31 and 6.34 × 10⁵ m/s. With one relaxation time, the current's spin polarisation is 26%, in favour of the majority spin."]}, "run_times": {"this_property": ["r²SCAN single point with band energies, 5 runs (8 atoms, 784 k-points, spin-polarised): from 11 s (bands at 72 k-points) to 21 s (bands at 396 k-points) on 16 vCPUs (AMD EPYC), summing to 82 s.", "BoltzTraP2, band interpolation and Boltzmann transport, 3 runs (8 atoms, 14 bands): from 15 s (72 irreducible k-points) to 28 s (396 irreducible k-points) on 4 vCPUs (AMD EPYC), summing to 68 s.", "Together these used 26 vCPU-minutes."]}}